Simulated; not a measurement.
{"subject": "Diffusion of one Ir adatom at an A step (with a square microfacet), with In in every second site of its edge, of Ir(111)", "series": ["Ir adatoms at an A step (with a square microfacet) of Ir(111), with a solute in its edge, in which the solute changes"], "substrate": "The cell has In₂Ir₇₈ and one adatom, in 10.84 × 11.18 Å at 90°, and is 24.3 Å high. It was cut from the fcc crystal (a = 3.834 Å in r²SCAN+rVV10), with close-packed rows along x, and its lowest 40 atoms are held. The slab is the vicinal (3 2 2) face, whose straight steps have no kinks and lie only four or five rows apart. The added element's arrangement is a chosen model, and wasn't compared with others, such as mixed, clustered or misfitted ones. The clean slab was relaxed in each semilocal method, also from one random shake, which found nothing lower by over 0.02 eV. No other reconstruction was tried, whatever the real face does.", "method": {"r²SCAN+rVV10": "Plane-wave PAW in the DFT code, with a cutoff of 570 eV (the middle of a smooth one), 3 × 3 k-points centred on Γ, Gaussian smearing of 0.15 eV extrapolated to zero, and a dipole correction. Spin is collinear, with a free moment. Each site and saddle is converged to 0.03 eV/Å on DFT's own forces, and each saddle's DFT curvature along its path is negative or nearly zero, unless a doubt says otherwise. Forces had an SCF tolerance of 1e-6 eV an atom, which is looser than the default. Each energy had the default, and the program's search for lower electronic states.", "PBEsol": "Converged in the same way at its own lattice constant (-0.1%), with a cutoff of 420 eV. Its points began at r²SCAN+rVV10's, and it had no search of its own for other sites or paths.", "RPBE": "Converged in the same way at its own lattice constant (+1.4%), with a cutoff of 420 eV. Its points began at r²SCAN+rVV10's, and it had no search of its own for other sites or paths.", "search": "The learned potential PET-MAD-S v1.6.0, corrected to this case's 71 r²SCAN+rVV10 points, proposed the structures. From 26 unlike places it found 11 sites and traced 15 paths between sites, and 15 exchanges with one surface atom, of which DFT followed the lowest if it came within about 0.6 eV of the hops. Every energy here is DFT's, but which sites a saddle joins, and the stability of each point in other directions, rest on that corrected potential.", "left_out": "The energies have no zero-point or thermal part, and no spin–orbit coupling. The cell is neutral, and the surface has no defects but those named."}, "known_errors": ["Against 5 measured barriers along steps, r²SCAN+rVV10's median error is 35% (0.27 eV), and against 10 measured Ehrlich–Schwoebel barriers it is 0.15 eV (120% of their mean size), with 0.68 eV the worst. PBEsol's are 39% and 136%, and RPBE's 30% and 98%. Always guessing the median measured value would err by 18% and 0.05 eV (44%), so both miss our marks. It was noticed afterwards that one measured descent probably counts from a trap at the step's brink. Counted so, r²SCAN+rVV10's median error falls to 0.10 eV (85%), which still misses. Real steps have kinks, at which descent can be easier. On flat faces, mostly of metals, r²SCAN+rVV10's barriers have a median error of 26% against 87 measurements, which misses our mark of 20%.", "Against 26 measured adsorption energies of metal atoms, nearly all on metals, r²SCAN+rVV10's median error is 26% (0.53 eV; always guessing the measured median gives 15%), and it binds too strongly in 21. That misses our mark of 10%.", "A harder search from other starts, begun on another potential, was made for 7 random cases of this sort (1 slower one had not ended, and may do worse). It changed none of 27 barriers by over 0.03 eV, and 1 more had a value in only one of the searches. Rearranged structures are only met by chance, and it met one over 0.1 eV below the usual search's lowest in none of those cases.", "In 4 random cases at steps, one more layer with a finer k-mesh and more vacuum changed barriers by a mean of 0.02 eV (4% of their mean size) and at most 0.05 eV, and adsorption energies by a mean of 0.01 eV (1% or less of their mean size) and at most 0.01 eV. It changed one case's Ehrlich–Schwoebel barriers by more, from +0.09 to -0.06 eV by a hop, and from -0.07 to -0.16 by exchange. Wider terraces weren't tried. "], "meanings": "An adsorption energy is from the clean slab and the free atom, and is negative where the atom binds. The terrace's hop runs along the step, between the first and second rows behind the edge's own. A barrier for descending counts from the lowest site at the brink, or from the terrace's if the brink has none. An Ehrlich–Schwoebel barrier is the descent's saddle less that of the terrace's hop. In an exchange the adatom takes the place of an atom of the edge, and pushes it out to the step's foot. Exchange on the terrace and along the foot isn't covered, though on some (100) faces it is the terrace's easier move.", "doubts": ["Some of these results are doubtful; see the notes after them."], "energies_eV": {"barrier for hopping on the terrace": {"r²SCAN+rVV10": 0.407}, "barrier for hopping along the step's foot": {"r²SCAN+rVV10": 1.242, "PBEsol": 1.269, "RPBE": 1.138}, "barrier for descending by a hop": {"r²SCAN+rVV10": 1.049, "PBEsol": 1.159, "RPBE": 0.928}, "Ehrlich–Schwoebel barrier, by a hop": {"r²SCAN+rVV10": 0.538, "PBEsol": 0.544, "RPBE": 0.36}, "barrier for descending by exchange": {"r²SCAN+rVV10": 0.158, "PBEsol": 0.207, "RPBE": 0.182}, "Ehrlich–Schwoebel barrier, by exchange": {"r²SCAN+rVV10": -0.353, "PBEsol": -0.408, "RPBE": -0.385}, "energy at the step's foot, from the terrace": {"r²SCAN+rVV10": -1.522, "PBEsol": -1.529, "RPBE": -1.228}, "adsorption energy at the step's foot": {"r²SCAN+rVV10": -6.916, "PBEsol": -7.616, "RPBE": -5.943}, "adsorption energy in the rearranged structure": {"r²SCAN+rVV10": -7.942}}, "agreement_between_methods": ["The barrier for hopping along the step's foot spans 0.131 eV among these 3 methods, or 11% of their mean size.", "The adsorption energy at the step's foot spans 1.673 eV among these 3 methods, or 25% of their mean size.", "Of descent by a hop and descent by exchange, descent by exchange is lower in r²SCAN+rVV10, PBEsol and RPBE.", "They agree on the sign of each energy that more than one of them gives."], "rates_per_second": {"about": "At 25, 100, 250 and 400 °C, for crossing one copy of that saddle from the site that its barrier counts from, by transition-state theory with no tunnelling or recrossing. Every method takes r²SCAN+rVV10's prefactors, which treat the adatom alone, on a held slab, as a quantum harmonic oscillator. The prefactors haven't been checked against measurements, and an error of 0.1 eV in a barrier changes a rate 49-fold at 25 °C and 5.6-fold at 400 °C.", "hopping on the terrace": {"prefactor": "2.5e12, 2.5e12, 2.5e12, 2.5e12 (from vibrations of 2.7, 2.7 and 4.9 THz at the site, and 3.0 and 4.9 THz across the saddle)", "r²SCAN+rVV10": "3.3e5, 7.9e6, 3.0e8, 2.2e9", "PBEsol": "2.8e4, 1.1e6, 7.4e7, 7.5e8", "RPBE": "8.4e4, 2.7e6, 1.4e8, 1.2e9", "fastest_over_slowest": "12, 7.1, 4, 3"}, "hopping along the step's foot": {"prefactor": "4.0e12, 4.0e12, 3.9e12, 3.9e12 (from vibrations of 3.0, 3.5 and 4.7 THz at the site, and 2.8 and 4.6 THz across the saddle)", "r²SCAN+rVV10": "4.0e-9, 6.6e-5, 4.3e0, 2.0e3", "PBEsol": "1.4e-9, 2.9e-5, 2.3e0, 1.2e3", "RPBE": "2.3e-7, 1.7e-3, 4.3e1, 1.2e4", "fastest_over_slowest": "1.6e2, 59, 18, 9.6"}, "descending by a hop": {"prefactor": "1.9e12, 1.9e12, 1.9e12, 1.9e12 (from vibrations of 2.3, 2.4 and 5.2 THz at the site, and 2.9 and 5.1 THz across the saddle)", "r²SCAN+rVV10": "3.4e-6, 1.3e-2, 1.5e2, 2.6e4", "PBEsol": "4.8e-8, 4.1e-4, 1.3e1, 3.9e3", "RPBE": "3.8e-4, 5.4e-1, 2.1e3, 2.1e5", "fastest_over_slowest": "8.0e3, 1.3e3, 1.7e2, 54"}, "descending by exchange": {"prefactor": "2.5e12, 2.5e12, 2.5e12, 2.5e12 (assumed to be that for hopping on the terrace, so these rates may be tenfold off or more)", "note": "The barrier is under 3 kT from 400 °C in r²SCAN+rVV10. The motion is then no longer by separate hops, and the rate is only a scale.", "r²SCAN+rVV10": "5.3e9, 1.8e10, 7.5e10, 1.6e11", "PBEsol": "7.9e8, 4.0e9, 2.5e10, 7.0e10", "RPBE": "2.1e9, 8.7e9, 4.4e10, 1.1e11", "fastest_over_slowest": "6.7, 4.6, 3, 2.3"}}, "sites_and_saddles_in_r²SCAN+rVV10": {"terrace site": {"nearest_neighbours_A": "2 Ir at 2.44, 1 Ir at 2.45", "distance_beyond_the_edge's_row_A": -3.03, "height_over_the_edge's_row_A": 1.87, "most_displaced_atom_of_the_slab": "Ir, by 0.15 Å", "adatom's_Bader_charge_e": -0.1, "adatom's_Hirshfeld_moment_muB": 0.98, "cell's_moment_muB": 2.17, "change_in_the_work_function_eV": -0.35, "atoms_around_the_adatom_A": "Ir 0.00 0.00 0.00; Ir 1.45 -1.17 -1.57; Ir -1.45 -1.17 -1.57; Ir 0.00 1.29 -2.08; Ir -2.73 1.13 -2.11; Ir 2.73 1.13 -2.11; In 0.00 -3.69 -0.85; Ir 0.00 -0.85 -3.92"}, "saddle on the terrace": {"energy_over_the_terrace_site_eV": 0.407, "nearest_neighbours_A": "2 Ir at 2.41", "distance_beyond_the_edge's_row_A": -3.36, "height_over_the_edge's_row_A": 1.93, "most_displaced_atom_of_the_slab": "Ir, by 0.22 Å", "adatom's_Bader_charge_e": -0.06, "adatom's_Hirshfeld_moment_muB": 1.27, "cell's_moment_muB": 2.02, "change_in_the_work_function_eV": -0.36, "adatom's_rough_share_of_the_motion_along_the_path": 0.94, "atoms_around_the_adatom_A": "Ir 0.00 0.00 0.00; Ir 0.75 -1.59 -1.65; Ir -0.77 0.92 -2.09; Ir 1.97 0.81 -2.04; Ir -2.03 -1.42 -1.62; Ir -0.74 -3.71 -1.22; Ir 3.40 -1.44 -1.67; Ir 0.63 3.12 -2.58; Ir -3.46 0.81 -2.11; Ir -0.72 -1.18 -3.94"}, "site at the brink": {"energy_over_the_terrace_site_eV": -0.103, "nearest_neighbours_A": "2 Ir at 2.46, 1 Ir at 2.50", "distance_beyond_the_edge's_row_A": -1.53, "height_over_the_edge's_row_A": 1.99, "most_displaced_atom_of_the_slab": "Ir, by 0.11 Å", "adatom's_Bader_charge_e": -0.14, "adatom's_Hirshfeld_moment_muB": 0.43, "cell's_moment_muB": 0.69, "change_in_the_work_function_eV": -0.38, "atoms_around_the_adatom_A": "Ir 0.00 0.00 0.00; Ir 1.39 0.36 -2.00; Ir -1.39 0.36 -2.00; Ir 0.00 -1.90 -1.62; Ir 0.00 2.60 -2.53; In 2.73 -2.16 -1.27; In -2.73 -2.16 -1.27"}, "saddle of the descent by a hop": {"energy_over_the_terrace_site_eV": 0.946, "nearest_neighbours_A": "1 Ir at 2.28, 1 In at 2.58", "distance_beyond_the_edge's_row_A": 0.74, "height_over_the_edge's_row_A": 2.01, "most_displaced_atom_of_the_slab": "In, by 0.23 Å", "adatom's_Bader_charge_e": -0.29, "adatom's_Hirshfeld_moment_muB": 0.94, "cell's_moment_muB": 1.4, "change_in_the_work_function_eV": -0.25, "adatom's_rough_share_of_the_motion_along_the_path": 0.96, "atoms_around_the_adatom_A": "Ir 0.00 0.00 0.00; Ir 0.93 0.31 -2.06; In -1.99 0.01 -1.65; Ir -0.45 2.57 -2.56; In 3.60 0.09 -1.69; Ir 2.25 2.56 -2.57; Ir 0.91 -1.79 -3.80"}, "saddle of the descent by exchange": {"energy_over_the_terrace_site_eV": 0.054, "nearest_neighbours_A": "1 Ir at 2.40, 1 Ir at 2.41, 1 Ir at 2.74", "distance_beyond_the_edge's_row_A": -1.08, "height_over_the_edge's_row_A": 1.83, "most_displaced_atom_of_the_slab": "Ir, by 0.40 Å", "adatom's_Bader_charge_e": -0.21, "adatom's_Hirshfeld_moment_muB": 0.98, "cell's_moment_muB": 1.56, "change_in_the_work_function_eV": -0.31, "adatom's_rough_share_of_the_motion_along_the_path": 0.72, "atoms_around_the_adatom_A": "Ir 0.00 0.00 0.00; Ir 0.72 -1.67 -1.56; Ir -1.00 0.92 -1.99; Ir 1.74 0.78 -1.97; In -2.21 -1.62 -1.18; In 3.32 -1.73 -1.10; Ir 0.42 3.07 -2.46; Ir -0.95 -1.23 -3.79"}, "site at the step's foot": {"energy_over_the_terrace_site_eV": -1.522, "nearest_neighbours_A": "1 Ir at 2.52, 1 Ir at 2.54, 1 Ir at 2.55, 1 Ir at 2.68, 1 In at 2.69", "distance_beyond_the_edge's_row_A": 2.3, "height_over_the_edge's_row_A": -0.08, "most_displaced_atom_of_the_slab": "In, by 0.32 Å", "adatom's_Bader_charge_e": -0.2, "adatom's_Hirshfeld_moment_muB": 0.0, "change_in_the_work_function_eV": -0.11, "atoms_around_the_adatom_A": "Ir 0.00 0.00 0.00; Ir -1.35 0.14 -2.12; Ir 1.42 0.14 -2.10; Ir 1.30 2.16 -0.37; Ir 0.04 -2.12 -1.63; In -1.45 2.25 0.24; Ir 0.01 2.46 -2.63; Ir -2.71 -2.15 -1.72; Ir 2.74 -2.16 -1.73"}, "saddle along the step's foot": {"energy_over_the_terrace_site_eV": -0.28, "nearest_neighbours_A": "1 Ir at 2.40, 1 Ir at 2.53, 1 In at 2.78, 1 Ir at 2.80", "distance_beyond_the_edge's_row_A": 2.89, "height_over_the_edge's_row_A": -0.2, "most_displaced_atom_of_the_slab": "In, by 0.18 Å", "adatom's_Bader_charge_e": -0.16, "adatom's_Hirshfeld_moment_muB": 0.83, "cell's_moment_muB": 1.38, "change_in_the_work_function_eV": -0.13, "adatom's_rough_share_of_the_motion_along_the_path": 0.89, "atoms_around_the_adatom_A": "Ir 0.00 0.00 0.00; Ir -0.39 0.80 -2.22; Ir 1.06 -1.59 -1.66; In -0.37 2.74 0.18; Ir -1.70 -1.52 -1.63; Ir 2.34 0.74 -2.01; Ir 2.34 2.84 -0.36; Ir -3.10 0.75 -2.08; Ir -0.37 -3.85 -1.24; Ir 0.99 3.05 -2.60"}, "rearranged structure": {"energy_over_the_terrace_site_eV": -2.549, "nearest_neighbours_A": "1 Ir at 2.61, 1 Ir at 2.63, 3 Ir at 2.64, 1 Ir at 2.70, 1 Ir at 2.72, 1 In at 2.82", "distance_beyond_the_edge's_row_A": 0.01, "height_over_the_edge's_row_A": -0.01, "most_displaced_atom_of_the_slab": "In, by 2.58 Å, with its neighbours 1 Ir at 2.78, 2 Ir at 2.79, 1 Ir at 2.80, 1 Ir at 2.82 Å", "adatom's_Bader_charge_e": -0.19, "adatom's_Hirshfeld_moment_muB": 0.0, "change_in_the_work_function_eV": -0.06, "atoms_around_the_adatom_A": "Ir 0.00 0.00 0.00; Ir 1.34 0.18 -2.23; Ir 1.34 2.22 -0.42; Ir -1.39 2.20 -0.41; Ir 2.64 -0.01 0.01; Ir -1.40 0.19 -2.23; Ir -2.70 -0.02 0.03; Ir 0.01 -2.09 -1.73; In -1.37 -2.37 0.68; Ir -0.03 2.53 -2.71; Ir 2.70 -2.12 -1.67; Ir -2.77 -2.11 -1.72"}}, "clean_surface": {"work_function_eV": {"r²SCAN+rVV10": 5.19, "PBEsol": 5.15, "RPBE": 4.89}}, "free_atom": {"moment_muB": {"r²SCAN+rVV10": 3.0, "PBEsol": 3.0, "RPBE": 3.0}}, "notes_on_the_results": {"doubts": ["The search met a structure in which the atom has gone beneath the surface, or displaced or reacted with its atoms, and which is 1.03 eV lower in r²SCAN+rVV10. So any barriers are those of a metastable adatom. In r²SCAN+rVV10 that structure is the exchange's end."]}, "run_times": ["r²SCAN+rVV10 relaxation of a bulk metal in the DFT code (1 atoms): 12 s on 8 vCPUs (AMD EPYC).", "r²SCAN+rVV10 relaxation of a clean slab (80 atoms): 1,726 s on 16 vCPUs (AMD EPYC).", "search for sites and paths on the learned potential PET-MAD-S v1.6.0 (81 atoms): 838 s on 8 vCPUs (AMD EPYC).", "r²SCAN+rVV10 single points that steer the search in the DFT code, 14 runs (81 atoms): 283 to 1,030 s each on 16 vCPUs (AMD EPYC, Intel Xeon).", "search for sites and paths on the learned potential PET-MAD-S v1.6.0, corrected to the DFT points so far, 7 runs (81 atoms): 530 to 1,666 s each on 8 vCPUs (AMD EPYC, Intel Xeon).", "r²SCAN+rVV10 points that settle a minimum, and its search for lower states, in the DFT code, 5 runs (81 atoms): 891 to 1,743 s each on 16 vCPUs (AMD EPYC, Intel Xeon).", "r²SCAN+rVV10 points that settle a saddle, and its search for lower states, in the DFT code, 6 runs (81 atoms): 1,230 to 3,149 s each on 16 vCPUs (AMD EPYC, Intel Xeon).", "search for sites and paths on the learned potential PET-MAD-S v1.6.0, corrected to the DFT points so far, 3 runs (81 atoms): 639 to 809 s each on 16 vCPUs (AMD EPYC).", "r²SCAN+rVV10 single point of a clean slab, with the search for lower states, in the DFT code (80 atoms): 1,503 s on 16 vCPUs (AMD EPYC).", "r²SCAN+rVV10 states of a free atom in the DFT code (1 atoms): 242 s on 8 vCPUs (AMD EPYC).", "r²SCAN+rVV10 single points for the adatom's vibrations in the DFT code, 6 runs (81 atoms): 788 to 2,083 s each on 16 vCPUs (AMD EPYC, Intel Xeon).", "PBEsol relaxation of a bulk metal in the DFT code (1 atoms): 8 s on 8 vCPUs (AMD EPYC).", "PBEsol relaxation of a clean slab, 2 runs (80 atoms): 110 to 318 s each on 16 vCPUs (AMD EPYC, Intel Xeon).", "PBEsol single point of a clean slab, with the search for lower states, in the DFT code (80 atoms): 405 s on 16 vCPUs (Intel Xeon).", "PBEsol states of a free atom in the DFT code (1 atoms): 30 s on 8 vCPUs (AMD EPYC).", "PBEsol points that settle a minimum, and its search for lower states, in the DFT code, 3 runs (81 atoms): 339 to 432 s each on 16 vCPUs (AMD EPYC).", "PBEsol points that settle a saddle, and its search for lower states, in the DFT code, 5 runs (81 atoms): 491 to 790 s each on 16 vCPUs (AMD EPYC, Intel Xeon).", "RPBE relaxation of a bulk metal in the DFT code (1 atoms): 9 s on 8 vCPUs (AMD EPYC).", "RPBE relaxation of a clean slab, 2 runs (80 atoms): 104 to 700 s each on 16 vCPUs (Intel Xeon).", "RPBE single point of a clean slab, with the search for lower states, in the DFT code (80 atoms): 358 s on 16 vCPUs (AMD EPYC).", "RPBE states of a free atom in the DFT code (1 atoms): 49 s on 8 vCPUs (AMD EPYC).", "RPBE points that settle a minimum, and its search for lower states, in the DFT code, 3 runs (81 atoms): 417 to 769 s each on 16 vCPUs (AMD EPYC).", "RPBE points that settle a saddle, and its search for lower states, in the DFT code, 5 runs (81 atoms): 532 to 1,327 s each on 16 vCPUs (AMD EPYC, Intel Xeon).", "r²SCAN+rVV10 single points that steer the search in the DFT code (81 atoms): 17 s on one H100.", "r²SCAN+rVV10 points that settle a saddle, and its search for lower states, in the DFT code, 3 runs (81 atoms): 76 to 115 s each on one H100.", "PBEsol points that settle a saddle, and its search for lower states, in the DFT code (81 atoms): 106 s on one H100.", "RPBE points that settle a saddle, and its search for lower states, in the DFT code (81 atoms): 63 s on one H100."]}